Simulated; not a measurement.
{"material": "amorphous SiO₂/largely crystalline HfO₂ with an oxide layer of 50% Pr and 50% W", "family": "dipole layers between amorphous silica and largely crystalline hafnia", "design": {"dopant": "Pr", "codopant": "W", "share": 50}, "added_cations_1e14_per_cm2": {"Pr": 3.63, "W": 3.63}, "method": "Learned potentials made this structure. NEP89 quenched the two films, and PET-MAD relaxed them, and then, with every mass set to 25 u, melted the middle of the stack at 5000 K, held it at 3200 K for 4.5 ps, cooled it to 1400 K in 9 ps and then to 100 K, and relaxed it. r²SCAN in our DFT code at 500 eV (PAW, Γ point, dipole correction) then relaxed it for up to 12 steps, towards 0.12 eV/Å. Atoms tagged 0 stayed where the potentials put them, and those tagged 2 moved as one body. The undoped stacks' and crystalline oxides' values were calculated beforehand in our DFT code, with the same PAW files. A threshold shift is the vacuum step of a blank, which is the same stack with a layer of HfO₂, less this stack's. The learned potential is poor for open 4f shells, so it melted La in place of Pr, and only the DFT relaxation tells the two apart. There Pr is trivalent, with its 4f electrons held in the core, so their levels are left out of the gap.", "check_against_measurements": "This method missed its check: for six elements, differences between mean shifts were 0.32 V off, where 0.25 was allowed and predicting no change gives 0.44. That supports a large change's direction, and not its size. The other quantities are unchecked. No measured shift was compared for Pr. No measured shift was compared for W.", "limits": "There is no silicon channel, gate metal or fixed charge, and the layer was put at the interface by hand. The potentials have no explicit long-range electrostatics. PET-MAD's energies favour large dipoles more than r²SCAN's do, so it probably exaggerates differences between layers. The slab's free faces can set its gap. The melt's height is fixed by an assumed volume for each oxide, which the added thickness mostly repeats.", "note": "This is one small glass. Its step scatters from glass to glass by 0.6 to 1.2 V, depending on the layer, so only the mean of many is a prediction. A state's shares are as our DFT code divides it among the atoms, and another division would give other shares.", "caution": "Some of these results are doubtful; see the notes after them.", "zero_of_the_shifts": "The blank only adds HfO₂ to HfO₂, which should shift nothing, yet its vacuum step lies 0.26 ± 0.05 V from that of the stack with no layer, for an unknown cause. So the zero of these shifts is unsure by about that much, and those from the blank were mostly more negative than the measured ones.", "threshold_shift_of_all_cells_V": {"mean": -0.408, "standard_error": 0.081, "cells": 127, "mean_from_the_stack_with_no_layer": -0.145}, "r2SCAN": {"vacuum_step_hafnia_less_silica_eV": 1.216, "slab_gap_eV": 2.337, "highest_filled_state_shares": {"O": 0.94, "Si": 0.0, "Hf": 0.05, "W": 0.0, "Pr": 0.0}, "lowest_empty_state_shares": {"O": 0.41, "Si": 0.01, "Hf": 0.03, "W": 0.53, "Pr": 0.02}, "threshold_shift_V": -2.992, "largest_force_left_eV_per_angstrom": 0.081, "dopants": {"Pr": {"effective_coordination_number": 4.7, "oxygen_bond_angstrom": 2.388, "share_of_its_oxygens_on_Si": 0.53, "share_of_its_oxygens_on_Hf": 0.37}, "W": {"effective_coordination_number": 4.55, "oxygen_bond_angstrom": 1.852, "share_of_its_oxygens_on_Si": 0.11, "share_of_its_oxygens_on_Hf": 0.58}}, "Si_O_Si_bridges": 42, "oxygens_on_one_Si": 12, "O_O_bonds": 0}, "structure_from_the_learned_potentials": {"cell_angstrom": [10.5, 10.5, 31.0], "elements": "O O Si O Si Si Si O O O O Si O O O O O O O Si O Si O Si O Si Si O O Si O Si O O O O O Si O O Si O Si Si O O Si O O O O Si Si O O O Si O Si O O O O O O O O Si O Si Si O O O O O Hf O O Hf Hf Hf O O Hf O O O O O Hf O O Hf Hf Hf Hf O O O O O Hf O Hf O O O Hf O O O O O O O Hf Hf Hf Hf Hf O Hf Hf O O O O O O Hf O O Hf O O O Hf O O Hf O O O O O W O O W O O O O O O Pr O Pr O O O Pr O O O O W W Pr", "tags": "10101110010010010110101010010010010000111011101000000100111001110110001011212111111121122221121212111121122121122222111111212111111121111221111111111111111111111111111111", "positions_angstrom": [[3.4, 1.257, 10.24], [4.858, 1.587, 7.89], [3.44, 6.894, 10.224], [4.294, 5.002, 6.969], [9.734, 1.135, 11.288], [2.342, 1.694, 11.47], [2.002, 6.827, 12.745], [9.667, 4.363, 6.373], [8.791, 8.791, 8.516], [0.846, 1.146, 11.209], [9.619, 6.216, 8.036], [8.195, 3.984, 6.994], [6.407, 8.756, 16.178], [8.882, 0.385, 5.422], [7.023, 5.058, 6.638], [0.368, 4.181, 9.862], [2.601, 3.229, 6.157], [3.055, 0.88, 12.629], [9.047, 2.553, 10.758], [2.325, 1.642, 6.258], [6.991, 8.041, 13.713], [7.65, 1.052, 6.268], [3.183, 5.931, 13.365], [9.894, 7.629, 8.773], [5.645, 1.177, 12.37], [5.708, 5.776, 7.226], [1.197, 8.036, 6.497], [9.16, 6.916, 12.75], [0.794, 8.129, 8.094], [0.125, 5.529, 6.943], [5.904, 8.818, 9.783], [8.999, 10.402, 8.522], [2.305, 1.253, 7.861], [2.609, 7.741, 11.394], [0.942, 1.291, 5.515], [7.701, 0.554, 7.82], [5.988, 5.991, 8.813], [3.509, 1.893, 8.768], [4.923, 9.551, 13.891], [7.468, 7.126, 10.749], [1.569, 4.649, 10.883], [0.524, 9.231, 5.644], [6.102, 7.228, 9.927], [7.395, 4.728, 14.78], [1.277, 7.857, 13.752], [8.339, 3.732, 8.591], [8.429, 7.394, 14.094], [3.242, 3.494, 8.777], [4.696, 9.592, 7.334], [5.389, 7.23, 6.564], [7.774, 2.646, 6.215], [4.857, 0.524, 6.633], [4.173, 8.086, 7.241], [8.671, 4.964, 10.988], [3.883, 7.493, 8.735], [3.593, 0.827, 5.649], [9.277, 3.914, 9.913], [8.081, 0.206, 16.713], [8.865, 6.574, 11.233], [1.544, 5.079, 7.603], [6.196, 0.616, 5.734], [3.28, 0.826, 15.139], [2.237, 3.31, 11.518], [10.028, 7.264, 10.335], [0.556, 6.672, 5.876], [9.212, 0.169, 10.103], [1.03, 5.667, 12.028], [10.387, 0.167, 6.002], [2.803, 8.039, 6.381], [2.924, 4.26, 7.372], [5.746, 8.42, 14.738], [10.269, 0.291, 7.612], [4.982, 2.816, 22.241], [8.665, 1.093, 22.785], [6.111, 4.551, 23.754], [0.861, 3.539, 18.896], [1.836, 6.298, 24.731], [5.041, 6.358, 22.312], [0.974, 6.341, 15.953], [8.788, 8.153, 20.668], [6.657, 4.478, 18.099], [8.274, 8.79, 17.029], [4.293, 10.492, 17.22], [8.521, 8.067, 22.794], [9.521, 1.049, 24.509], [4.87, 7.099, 15.093], [9.58, 1.188, 18.693], [6.109, 1.051, 23.762], [8.307, 2.799, 24.856], [3.165, 8.049, 24.693], [6.999, 6.304, 23.136], [10.29, 9.556, 20.654], [7.744, 6.37, 21.16], [1.836, 9.795, 24.735], [4.043, 8.063, 22.836], [6.999, 2.8, 23.137], [1.875, 2.945, 20.915], [8.305, 6.293, 24.852], [2.452, 8.606, 16.334], [6.133, 4.119, 19.934], [0.658, 1.325, 21.102], [2.718, 8.14, 20.865], [9.523, 4.55, 24.496], [5.287, 2.858, 17.827], [6.189, 1.154, 17.284], [3.161, 1.047, 24.682], [0.084, 2.791, 23.793], [7.089, 2.023, 21.227], [6.999, 9.801, 23.14], [8.501, 4.443, 22.695], [2.537, 6.422, 22.856], [8.304, 9.795, 24.862], [0.083, 6.297, 23.796], [0.083, 9.795, 23.804], [6.108, 8.051, 23.763], [0.796, 4.544, 25.569], [4.115, 4.614, 22.88], [4.095, 1.003, 22.895], [4.497, 5.147, 14.674], [9.216, 4.963, 20.782], [1.856, 6.234, 20.788], [7.81, 2.699, 17.482], [9.521, 8.049, 24.505], [9.023, 0.937, 20.797], [3.163, 4.551, 24.681], [6.277, 4.568, 15.921], [3.326, 1.046, 20.962], [2.527, 9.853, 22.823], [10.304, 2.997, 16.648], [2.346, 2.045, 17.151], [2.622, 4.0, 17.958], [5.035, 9.775, 22.32], [0.796, 1.049, 25.578], [5.343, 2.328, 20.083], [6.155, 0.744, 19.146], [2.011, 10.227, 18.681], [0.642, 4.544, 21.374], [1.835, 2.796, 24.729], [0.795, 8.044, 25.576], [7.701, 9.838, 21.19], [1.789, 10.069, 20.784], [3.133, 4.688, 21.159], [8.701, 4.749, 18.678], [2.575, 2.767, 22.869], [8.255, 6.09, 15.059], [2.529, 5.871, 18.851], [2.47, 0.289, 17.016], [6.01, 1.368, 15.086], [10.338, 6.726, 20.448], [4.538, 1.334, 14.047], [6.394, 4.884, 13.468], [10.29, 8.378, 17.175], [9.099, 1.051, 12.75], [4.885, 6.793, 10.966], [9.322, 8.443, 14.945], [8.005, 8.364, 18.854], [9.535, 1.325, 15.312], [4.3, 3.115, 13.943], [4.746, 9.698, 11.532], [3.36, 3.005, 19.45], [9.223, 2.974, 20.291], [8.299, 3.421, 14.419], [4.131, 7.286, 17.626], [2.641, 5.526, 10.041], [5.921, 6.292, 18.041], [0.908, 0.037, 15.943], [3.535, 4.976, 16.392], [0.834, 8.019, 15.72], [9.54, 2.952, 18.31], [7.221, 2.833, 12.482]]}, "structure_after_r2SCAN": {"cell_angstrom": [10.5, 10.5, 31.0], "elements": "O O Si O Si Si Si O O O O Si O O O O O O O Si O Si O Si O Si Si O O Si O Si O O O O O Si O O Si O Si Si O O Si O O O O Si Si O O O Si O Si O O O O O O O O Si O Si Si O O O O O Hf O O Hf Hf Hf O O Hf O O O O O Hf O O Hf Hf Hf Hf O O O O O Hf O Hf O O O Hf O O O O O O O Hf Hf Hf Hf Hf O Hf Hf O O O O O O Hf O O Hf O O O Hf O O Hf O O O O O W O O W O O O O O O Pr O Pr O O O Pr O O O O W W Pr", "tags": "10101110010010010110101010010010010000111011101000000100111001110110001011212111111121122221121212111121122121122222111111212111111121111221111111111111111111111111111111", "positions_angstrom": [[3.39, 1.263, 10.233], [4.858, 1.587, 7.89], [3.453, 6.892, 10.234], [4.294, 5.002, 6.969], [9.733, 1.142, 11.29], [2.332, 1.714, 11.471], [2.029, 6.863, 12.768], [9.667, 4.363, 6.373], [8.791, 8.791, 8.516], [0.839, 1.189, 11.142], [9.619, 6.216, 8.036], [8.195, 3.984, 6.994], [6.407, 8.805, 16.141], [8.882, 0.385, 5.422], [7.023, 5.058, 6.638], [0.37, 4.178, 9.878], [2.601, 3.229, 6.157], [3.016, 0.878, 12.626], [9.016, 2.55, 10.75], [2.325, 1.642, 6.258], [7.039, 8.019, 13.703], [7.65, 1.052, 6.268], [3.213, 5.944, 13.333], [9.894, 7.629, 8.773], [5.598, 1.193, 12.322], [5.708, 5.776, 7.226], [1.197, 8.036, 6.497], [9.203, 6.948, 12.735], [0.794, 8.129, 8.094], [0.125, 5.529, 6.943], [5.87, 8.81, 9.798], [8.999, 10.402, 8.522], [2.305, 1.253, 7.861], [2.643, 7.773, 11.385], [0.942, 1.291, 5.515], [7.701, 0.554, 7.82], [5.988, 5.991, 8.813], [3.509, 1.893, 8.768], [4.973, 9.532, 13.829], [7.498, 7.14, 10.713], [1.568, 4.676, 10.905], [0.524, 9.231, 5.644], [6.106, 7.231, 9.945], [7.434, 4.71, 14.724], [1.339, 7.921, 13.758], [8.339, 3.732, 8.591], [8.481, 7.393, 14.1], [3.242, 3.494, 8.777], [4.696, 9.592, 7.334], [5.389, 7.23, 6.564], [7.774, 2.646, 6.215], [4.857, 0.524, 6.633], [4.173, 8.086, 7.241], [8.686, 4.98, 10.988], [3.883, 7.493, 8.735], [3.593, 0.827, 5.649], [9.276, 3.918, 9.93], [8.084, 0.213, 16.753], [8.883, 6.589, 11.236], [1.544, 5.079, 7.603], [6.196, 0.616, 5.734], [3.332, 0.751, 15.12], [2.249, 3.332, 11.521], [10.049, 7.266, 10.324], [0.556, 6.672, 5.876], [9.211, 0.176, 10.095], [1.043, 5.708, 12.036], [10.387, 0.167, 6.002], [2.803, 8.039, 6.381], [2.924, 4.26, 7.372], [5.789, 8.418, 14.709], [10.269, 0.291, 7.612], [5.047, 2.984, 22.231], [8.72, 1.256, 22.802], [6.165, 4.714, 23.776], [0.934, 3.626, 18.955], [1.89, 6.46, 24.753], [5.103, 6.52, 22.327], [1.083, 6.481, 15.992], [8.854, 8.302, 20.71], [6.779, 4.589, 18.039], [8.268, 8.801, 17.054], [4.358, 10.608, 17.256], [8.568, 8.223, 22.818], [9.575, 1.211, 24.531], [4.902, 7.104, 15.054], [9.668, 1.311, 18.688], [6.163, 1.213, 23.783], [8.361, 2.961, 24.877], [3.22, 8.212, 24.714], [7.053, 6.466, 23.158], [10.354, 9.706, 20.688], [7.816, 6.512, 21.183], [1.89, 9.957, 24.756], [4.1, 8.223, 22.865], [7.053, 2.962, 23.158], [1.978, 3.075, 20.939], [8.359, 6.456, 24.873], [2.523, 8.73, 16.372], [6.257, 4.265, 19.871], [0.723, 1.476, 21.129], [2.762, 8.282, 20.88], [9.577, 4.712, 24.518], [5.416, 2.945, 17.807], [6.219, 1.208, 17.32], [3.216, 1.209, 24.704], [0.138, 2.954, 23.814], [7.16, 2.19, 21.244], [7.053, 9.963, 23.161], [8.566, 4.59, 22.708], [2.602, 6.569, 22.872], [8.358, 9.957, 24.884], [0.138, 6.459, 23.817], [0.137, 9.957, 23.826], [6.162, 8.213, 23.785], [0.85, 4.707, 25.591], [4.165, 4.78, 22.906], [4.156, 1.17, 22.922], [4.531, 5.145, 14.661], [9.288, 5.103, 20.807], [1.925, 6.371, 20.795], [7.968, 2.779, 17.356], [9.575, 8.212, 24.526], [9.099, 1.086, 20.83], [3.218, 4.713, 24.703], [6.297, 4.575, 15.848], [3.366, 1.208, 20.985], [2.588, 10.004, 22.845], [10.476, 3.154, 16.678], [2.446, 2.116, 17.115], [2.636, 4.07, 17.956], [5.092, 9.936, 22.339], [0.85, 1.212, 25.6], [5.448, 2.492, 20.093], [6.248, 0.872, 19.18], [2.042, 10.36, 18.701], [0.711, 4.68, 21.382], [1.889, 2.958, 24.751], [0.849, 8.206, 25.598], [7.768, 9.994, 21.218], [1.847, 10.21, 20.83], [3.206, 4.837, 21.162], [8.806, 4.865, 18.644], [2.653, 2.933, 22.898], [8.306, 6.057, 15.011], [2.599, 5.963, 18.829], [2.523, 0.353, 17.034], [6.045, 1.418, 15.026], [10.399, 6.869, 20.466], [4.55, 1.353, 14.038], [6.457, 4.819, 13.394], [10.312, 8.451, 17.188], [9.121, 1.068, 12.757], [4.898, 6.747, 10.961], [9.365, 8.436, 14.952], [8.053, 8.497, 18.891], [9.527, 1.471, 15.481], [4.237, 3.121, 13.958], [4.662, 9.696, 11.558], [3.452, 3.159, 19.433], [9.272, 3.114, 20.279], [8.361, 3.408, 14.412], [4.144, 7.245, 17.536], [2.635, 5.538, 10.032], [6.114, 6.4, 17.881], [0.928, 0.099, 15.965], [3.6, 5.056, 16.38], [0.88, 8.154, 15.754], [9.633, 3.076, 18.319], [7.268, 2.754, 12.512]]}, "notes_on_the_results": {"known_limit": "Where our DFT code holds a lanthanide's 4f shell in the core, it uses pslibrary's PAW files with an added f projector. That projector was set by agreement with VASP, so a repeat in VASP isn't wholly independent. "}, "run_times": ["melt and quench of 2 cells with the learned potential PET-MAD, 64 runs (170 atoms): 2,576 to 5,684 s each on 4 vCPUs (AMD EPYC, Intel Xeon).", "r²SCAN relaxation in our DFT code, 128 runs (170 atoms): 158 to 1,750 s each on 16 vCPUs (AMD EPYC, Intel Xeon).", "HSE06 single point in our DFT code, 4 runs (170 atoms): 580 to 999 s each on 16 vCPUs (AMD EPYC, Intel Xeon)."]}